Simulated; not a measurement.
{"formula": "Co4Ir", "space_group": "Imma", "property": "orbital make-up of the electronic states", "method": {"name": "r²SCAN, with Löwdin's projections of the states", "program": "our DFT code", "known_error": "In our tests on 61 crystals, our DFT code and VASP agreed within 0.05 eV on a centre and 1 point on a share nine times in ten, but another choice of orbitals often changes a share by 10 to 60% of itself, and typically moves a centre by 0.1 eV, or by 0.3 for an early metal's d and 0.7 for a metal's p."}, "notes": ["Our DFT code projects the states on free atoms' orbitals, made orthogonal by Löwdin's method, and our own script averages over energy, so counts and shares are approximate.", "A shell's centre is the mean energy of the middle 80% of its filled states, over all its element's atoms, and its marks are the means around their 10% and 90% points. Its count includes its share of the bonds, so a formally empty shell has one too.", "Energies are from the Fermi level, and states are counted down to −12 eV. A shell may have gaps between its marks, so its centre is a mean and needn't be a level. Weight in a distant band can pull a mark far out, and the centre too.", "Densities of states are of both spins, and are converged to about 5%, except beside narrow peaks and in dips. Those at the Fermi level are averaged over about 0.1 eV, so beside a steep edge they take in its tail.", "The rest of the states lies in shells that aren't named, such as most elements' outer s, or in no orbital, as between the atoms. Most metals' empty p shells aren't projected on, so their neighbours' counts and shares take in part of that weight.", "These states are calculated without spin–orbit coupling, which would split Ir 5d.", "The remaining notes are on the crystal's structure and ground state.", "Another structure of this formula, one from Alexandria in space group I4/m, lies 20 meV per atom below the crystal.", "r²SCAN puts the magnetic metals Cr, Fe and Co too low in energy beside many of their compounds, so one that has been made can seem unstable, most of all where that element is among its competing phases.", "The magnetic orders were compared without spin–orbit coupling, which is strong on Ir, and can change which is lowest.", "r²SCAN can give a metal moments that are too large, or that the real one lacks, and can choose the wrong order."], "structure": {"cell": {"a": 3.903, "b": 5.026, "c": 11.896}, "sites": [["Co", "4a", 0, 0, 0], ["Co", "4e", 0, 0.25, 0.3885], ["Co", "8h", 0, 0.0083, 0.2006], ["Ir", "4e", 0, 0.25, 0.6032]], "relaxed_in": "r²SCAN", "starting_structure": "a calculated one from the Alexandria database"}, "values": {"filled_shells": {"Co 3d": {"electrons_per_atom": 7.7, "centre_eV": -2.85, "lower_mark_eV": -5.1, "upper_mark_eV": -0.8}, "Ir 5d": {"electrons_per_atom": 8.1, "centre_eV": -3.32, "lower_mark_eV": -5.7, "upper_mark_eV": -0.9}}, "states_at_the_fermi_level_per_eV_per_atom": 0.67, "mean_states_per_eV_per_atom_in_ranges_from_the_fermi_level": {"−1.5 to 0 eV": 1.3, "−0.3 to 0 eV": 0.76, "0 to 0.3 eV": 0.68, "0 to 1.5 eV": 1.08}, "shares_at_the_fermi_level_percent": {"Co 3d": 78, "Ir 5d": 11, "the rest": 10}, "states_at_the_fermi_level_per_eV_per_atom_of_its_element": {"Co 3d": 0.66, "Ir 5d": 0.38}}, "ground_state": {"method": "r²SCAN", "program": "our DFT code", "energy_above_hull_meV_per_atom": 43, "magnetic_order": "ferromagnetic"}, "notes_on_the_results": {"notes": ["Within 1.5 eV of the Fermi level the density of states, per eV and atom and averaged over about 0.1 eV, is highest (1.83) at −1.35 eV. Within 1.5 eV of the Fermi level it is lowest (0.67) at +0.25 eV."]}, "run_times": {"this_property": ["Our DFT code, r²SCAN single point with density of states (10 atoms, 10×10×10 k-mesh, 18×18×18 k-mesh for the density of states, spin-polarised): 2.6 min on 16 vCPUs (AMD EPYC)."]}}